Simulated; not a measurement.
{"molecule": "Me2O", "what": "How dimethyl ether ionises, takes up an electron and breaks into ions, in the gas", "formula": "C2H6O", "smiles": "COC", "about": "Each species is calculated as one molecule in vacuum, in its lowest form found. Molecules are chosen to fill series, and some have never been made.", "series": ["The ions of fluorinated dimethyl ethers, in the gas", "The ions of ethers, in the gas", "Ions by the loss of CH3 from fluorinated dimethyl ethers, in the gas", "Ions by the loss of CH3 from ethers, in the gas", "Ions by the loss of H from fluorinated dimethyl ethers, in the gas", "Ions by the loss of H from ethers, in the gas"], "method": {"program": "PySCF 2.15.1, with density fitting. Our own code converges most of its orbitals, by direct minimisation, moves the atoms, and does some of its sums in a faster order.", "structures": "Relaxed in ωB97X-D3(BJ) and def2-TZVP (def2-SVP on C and H past 12 atoms), with core potentials beyond Kr, and with diffuse s and p functions for an anion. Differences of its forces gave the harmonic vibrations. Hirshfeld's charges and spins rest on spherical, spin-restricted Hartree–Fock atoms in their ground configurations, with fractional fillings.", "search": "A neutral's shapes, conformers and spins were searched with the learned potential OrbMol-v2, and then with DFT. Each ion was relaxed in its likely spins, first in def2-SVP, from the neutral's structure, from forms that the potential proposed and, with up to 8 atoms, from stretched and bent ones. It's the lowest form that any start reached, even if its bonds changed. Other isomers weren't searched for, and may lie lower.", "energies": "Differences of single points on those structures, with all electrons and scalar relativity (X2C), in x2c-TZVPPall with diffuse s, p and d functions (on H, x2c-TZVPall with a diffuse s). Each electronic state is the lowest found in ωB97X-D3(BJ), and the other methods start from it. Open shells are unrestricted, and so is a singlet where that was found to lower it. The main method is ωB97M-V, whose VV10 term is added after convergence, and B2GP-PLYP is a double hybrid. Each species has the spin that is lowest in ωB97M-V, unless all three other functionals put another lower. PBE0, and r²SCAN more so, tend to spread a hole or an extra electron too widely, which makes such ions too stable. An anion counts only if it holds its electron, in ωB97M-V and at its own structure, since the energy of one that doesn't depends on the basis.", "CCSD(T)": "On BHandHLYP's determinant of the same state, in x2c-QZVPPall with diffuse s to f functions (on H, x2c-TZVPPall with diffuse s and p). The empty orbitals are cut to the natural ones with fillings over about 10⁻⁴, and MP2 adds the rest. The valence is correlated, with the outer core of groups 1 to 12 and the filled d shell of groups 13 and 14. It isn't extrapolated to a complete basis.", "shared_terms": "Every method's value includes the same spin–orbit shift, from two-component X2C with Boettger's screening, in a split-valence basis, with 30% exact and 70% non-collinear Slater exchange, whose spin part is scaled where a transition metal's spin would otherwise change. In tests that scaling itself lowered a state by up to 0.14 eV (2% of an ionisation energy), and which states had it isn't recorded. The shift can also miss much of a degenerate level's lowering, which matters most in small radicals of heavy metals. Adiabatic values and thresholds are for 0 K, with the same unscaled zero-point energies. Vertical ones have none. An affinity is positive where the anion lies below the neutral.", "neutrals_whose_search_was_refined_in_PBE0-D3(BJ)_in_dft": ["Me2O", "OCH3", "CH3"]}, "checks_against_measurements": ["On 58 measured vertical ionisation energies of main-group molecules (all closed-shell, and mostly halides, hydrides and organics), ωB97M-V is off by a mean of 0.14 eV (1.3%), which passes the limit of 3% that was set beforehand, as do its trends. Its mean signed error is -0.7%, and its largest is 0.64 eV. Its differences between related molecules are 8% off, and 123 of the 123 that are clearly not zero have the right sign. The other methods' mean errors are PBE0-D3(BJ) 2.6% on 58, r²SCAN-D4 3.9% on 58, B2GP-PLYP-D3(BJ) 1.5% on 58, CCSD(T) 0.8% on 57.", "On 34 measured adiabatic ionisation energies of main-group molecules (mostly small hydrides, halides and alkyls, and none of Ga, In, Sn or Zn), ωB97M-V is off by a mean of 0.16 eV (1.6%), which passes the limit of 3% that was set beforehand, as do its trends. Its mean signed error is -1.5%, and its largest is 0.49 eV. Its differences between related molecules are 6% off, and 62 of the 63 that are clearly not zero have the right sign. The other methods' mean errors are PBE0-D3(BJ) 2.0% on 52, r²SCAN-D4 2.6% on 52, B2GP-PLYP-D3(BJ) 1.4% on 52, CCSD(T) 0.7% on 52. Cases that ωB97M-V was probably fitted to don't count for it.", "On 16 measured thresholds of dissociative ionisation (of halomethanes, three hydrides and three carbonyls), ωB97M-V is off by a mean of 0.25 eV (2.1%), which passes the limit of 3% that was set beforehand, as do its trends. Its mean signed error is -2.1%, and its largest is 0.86 eV. Its differences between related molecules are 8% off, and 20 of the 21 that are clearly not zero have the right sign. The other methods' mean errors are PBE0-D3(BJ) 0.8% on 16, r²SCAN-D4 2.1% on 16, B2GP-PLYP-D3(BJ) 4.0% on 16, CCSD(T) 1.0% on 14.", "Vertical affinities and the other thresholds have no check of their own."], "check_of_the_search": "120 of these molecules, of up to 25 atoms, were drawn at random and calculated again from other starts, with twice the search. Of 63 main-group ones, 59 kept their ionisation energies and adiabatic affinity within 0.05 eV (about 0.5% of an ionisation energy), and in 1 a value changed by over 0.2 eV or only one search found the ion. Of 57 with a transition metal, 54 kept their ionisation energies and adiabatic affinity within 0.05 eV (about 0.5% of an ionisation energy), and in none a value changed by over 0.2 eV or only one search found the ion.", "check_in_a_second_code": "Psi4 1.11 repeated ωB97M-V's single points for 56 small molecules drawn at random, from its own first guess and with no search for the electronic state. Of 99 adiabatic ionisation energies and affinities, 88 agree within 0.02 eV (about 0.2% of an ionisation energy, or 1% of an affinity), and 9 differ by over 0.1 eV. In 8 of those Psi4's total energies are the higher, as they would be if it stopped in a higher state. The median difference is 0.3 meV. ", "ionisation": {"vertical_ionisation_energy": {"eV": {"ωB97M-V": 10.03, "PBE0-D3(BJ)": 9.89, "r²SCAN-D4": 9.78, "B2GP-PLYP-D3(BJ)": 10.12, "CCSD(T)": 10.2}, "agreement": "They agree on its sign, and span 0.42 eV (4% of ωB97M-V's).", "of_which_eV": {"spin–orbit": 0.0}}, "adiabatic_ionisation_energy": {"eV": {"ωB97M-V": 9.73, "PBE0-D3(BJ)": 9.59, "r²SCAN-D4": 9.46, "B2GP-PLYP-D3(BJ)": 9.82, "CCSD(T)": 9.92}, "agreement": "They agree on its sign, and span 0.46 eV (5% of ωB97M-V's).", "of_which_eV": {"zero-point": -0.1, "spin–orbit": 0.0}}, "the_ion's_relaxation_from_the_neutral's_structure_in_ωB97M-V_eV": -0.19, "the_orbital_that_is_emptied_in_ωB97M-V": {"percent_on": {"O 2p": 70, "H 1s": 22, "C 2p": 7}, "rms_radius_Å": 1.4, "without_that_electron_it_is_a": "doublet"}}, "attachment": {"notes": ["At the neutral's structure, Me2O⁻ isn't bound in these calculations, so no vertical affinity is given.", "No form of Me2O⁻ was found that holds its electron and lies less than 1 eV above Me2O, in ωB97X-D3(BJ) and without zero-point energy."]}, "breaking": {"a_threshold_is": "The least energy that an electron has to bring, for two parts at rest in their lowest forms. An ion can appear later than that, since no barrier or rate of breaking is calculated, and attachment happens only at the molecule's resonances, which aren't calculated either. A negative threshold means that the step gives out energy. To break a bond into neutrals or an ion pair, an electron usually has to excite the molecule first, which can take several eV more than the energy given. Only the breaks that are listed were calculated, and another, such as one within a ligand or the loss of H2 or HX, may need less.", "breaks": [{"parts": [{"species": "OCH3", "name": "methoxy radical", "spins": {"OCH3": "doublet", "OCH3⁺": "singlet", "OCH3⁻": "singlet"}, "in_ωB97M-V_eV": {"adiabatic ionisation energy, to OCH3⁺ (rearranged)": 7.17, "adiabatic electron affinity": 1.46}, "notes": ["OCH3⁺ has 1 stretched or broken C–H bond (1.89 Å) and 1 new O–H contact at a bonding distance (0.98 Å).", "In the search's def2-SVP, the lowest form with the neutral's bonds is a triplet 3.5 eV higher, which may not be a minimum."]}, {"species": "CH3", "name": "methyl radical", "spins": {"CH3": "doublet", "CH3⁺": "singlet", "CH3⁻": "singlet"}, "in_ωB97M-V_eV": {"adiabatic ionisation energy": 9.74, "adiabatic electron affinity": 0.05}}], "thresholds": [{"bond dissociation energy at 0 K": "Me2O → OCH3 + CH3", "eV": {"ωB97M-V": 3.49, "PBE0-D3(BJ)": 3.36, "r²SCAN-D4": 3.14, "B2GP-PLYP-D3(BJ)": 3.44, "CCSD(T)": 3.53}, "agreement": "They agree on its sign, and span 0.39 eV (11% of ωB97M-V's).", "of_which_eV": {"zero-point": -0.37, "spin–orbit": 0.0}}, {"dissociative ionisation": "e⁻ + Me2O → OCH3⁺ (rearranged) + CH3 + 2 e⁻", "eV": {"ωB97M-V": 10.66, "PBE0-D3(BJ)": 10.72, "r²SCAN-D4": 10.58, "B2GP-PLYP-D3(BJ)": 10.62, "CCSD(T)": 10.67}, "agreement": "They agree on its sign, and span 0.14 eV (1% of ωB97M-V's).", "of_which_eV": {"zero-point": -0.26, "spin–orbit": 0.0}, "dissociation_energy_of_Me2O⁺_into_these_in_ωB97M-V_eV": 0.93}, {"dissociative ionisation": "e⁻ + Me2O → OCH3 + CH3⁺ + 2 e⁻", "eV": {"ωB97M-V": 13.22, "PBE0-D3(BJ)": 13.35, "r²SCAN-D4": 13.29, "B2GP-PLYP-D3(BJ)": 13.22, "CCSD(T)": 13.33}, "agreement": "They agree on its sign, and span 0.13 eV (1% of ωB97M-V's).", "of_which_eV": {"zero-point": -0.33, "spin–orbit": 0.0}, "dissociation_energy_of_Me2O⁺_into_these_in_ωB97M-V_eV": 3.49}, {"dissociative attachment": "e⁻ + Me2O → OCH3⁻ + CH3", "eV": {"ωB97M-V": 2.02, "PBE0-D3(BJ)": 1.98, "r²SCAN-D4": 1.75, "B2GP-PLYP-D3(BJ)": 1.94, "CCSD(T)": 1.98}, "agreement": "They agree on its sign, and span 0.27 eV (13% of ωB97M-V's).", "of_which_eV": {"zero-point": -0.4, "spin–orbit": 0.0}}, {"dissociative attachment": "e⁻ + Me2O → OCH3 + CH3⁻", "eV": {"ωB97M-V": 3.43, "PBE0-D3(BJ)": 3.43, "r²SCAN-D4": 3.27, "B2GP-PLYP-D3(BJ)": 3.49, "CCSD(T)": 3.47}, "agreement": "They agree on its sign, and span 0.22 eV (6% of ωB97M-V's).", "of_which_eV": {"zero-point": -0.4, "spin–orbit": 0.0}}, {"ion pair": "e⁻ + Me2O → OCH3⁺ (rearranged) + CH3⁻ + e⁻", "eV": {"ωB97M-V": 10.61, "PBE0-D3(BJ)": 10.79, "r²SCAN-D4": 10.71, "B2GP-PLYP-D3(BJ)": 10.66, "CCSD(T)": 10.61}, "agreement": "They agree on its sign, and span 0.18 eV (2% of ωB97M-V's).", "of_which_eV": {"zero-point": -0.29, "spin–orbit": 0.0}}]}, {"parts": [{"species": "CH2OMe", "name": "methoxymethyl radical", "spins": {"CH2OMe": "doublet", "CH2OMe⁺": "singlet", "CH2OMe⁻": "singlet"}, "in_ωB97M-V_eV": {"adiabatic ionisation energy": 6.94, "adiabatic electron affinity, to CH2OMe⁻ (rearranged)": 1.77}, "notes": ["CH2OMe⁻ has 1 stretched or broken O–C bond (2.43 Å) and 1 new C–C contact at a bonding distance (1.55 Å).", "In the search's def2-SVP, the lowest form with the neutral's bonds is a singlet 2.4 eV higher, which may not be a minimum."]}, {"species": "H", "name": "hydrogen atom", "spins": {"H": "doublet", "H⁺": "singlet", "H⁻": "singlet"}, "in_ωB97M-V_eV": {"adiabatic ionisation energy": 13.45, "adiabatic electron affinity": 0.76}}], "thresholds": [{"bond dissociation energy at 0 K": "Me2O → CH2OMe + H", "eV": {"ωB97M-V": 4.05, "PBE0-D3(BJ)": 3.91, "r²SCAN-D4": 3.86, "B2GP-PLYP-D3(BJ)": 3.98, "CCSD(T)": 4.08}, "agreement": "They agree on its sign, and span 0.22 eV (5% of ωB97M-V's).", "of_which_eV": {"zero-point": -0.38, "spin–orbit": 0.0}}, {"dissociative ionisation": "e⁻ + Me2O → CH2OMe⁺ + H + 2 e⁻", "eV": {"ωB97M-V": 10.99, "PBE0-D3(BJ)": 11.01, "r²SCAN-D4": 11.03, "B2GP-PLYP-D3(BJ)": 10.93, "CCSD(T)": 11.02}, "agreement": "They agree on its sign, and span 0.10 eV (1% of ωB97M-V's).", "of_which_eV": {"zero-point": -0.3, "spin–orbit": 0.0}, "dissociation_energy_of_Me2O⁺_into_these_in_ωB97M-V_eV": 1.25}, {"dissociative ionisation": "e⁻ + Me2O → CH2OMe + H⁺ + 2 e⁻", "eV": {"ωB97M-V": 17.5, "PBE0-D3(BJ)": 17.55, "r²SCAN-D4": 17.47, "B2GP-PLYP-D3(BJ)": 17.56, "CCSD(T)": 17.68}, "agreement": "They agree on its sign, and span 0.21 eV (1% of ωB97M-V's).", "of_which_eV": {"zero-point": -0.38, "spin–orbit": 0.0}, "dissociation_energy_of_Me2O⁺_into_these_in_ωB97M-V_eV": 7.77}, {"dissociative attachment": "e⁻ + Me2O → CH2OMe⁻ (rearranged) + H", "eV": {"ωB97M-V": 2.28, "PBE0-D3(BJ)": 2.2, "r²SCAN-D4": 2.15, "B2GP-PLYP-D3(BJ)": 2.22, "CCSD(T)": 2.26}, "agreement": "They agree on its sign, and span 0.13 eV (6% of ωB97M-V's).", "of_which_eV": {"zero-point": -0.42, "spin–orbit": 0.0}}, {"dissociative attachment": "e⁻ + Me2O → CH2OMe + H⁻", "eV": {"ωB97M-V": 3.28, "PBE0-D3(BJ)": 3.33, "r²SCAN-D4": 3.18, "B2GP-PLYP-D3(BJ)": 3.48, "CCSD(T)": 3.36}, "agreement": "They agree on its sign, and span 0.30 eV (9% of ωB97M-V's).", "of_which_eV": {"zero-point": -0.38, "spin–orbit": 0.0}}, {"ion pair": "e⁻ + Me2O → CH2OMe⁺ + H⁻ + e⁻", "eV": {"ωB97M-V": 10.22, "PBE0-D3(BJ)": 10.43, "r²SCAN-D4": 10.35, "B2GP-PLYP-D3(BJ)": 10.42, "CCSD(T)": 10.3}, "agreement": "They agree on its sign, and span 0.21 eV (2% of ωB97M-V's).", "of_which_eV": {"zero-point": -0.3, "spin–orbit": 0.0}}]}], "notes": ["In ωB97M-V the lowest dissociative ionisation here is e⁻ + Me2O → OCH3⁺ (rearranged) + CH3 + 2 e⁻, at 10.66 eV. It's the lowest in the other methods too.", "Of the thresholds given, the lowest whose ion keeps its own bonds is e⁻ + Me2O → CH2OMe⁺ + H + 2 e⁻, at 10.99 eV.", "In ωB97M-V the lowest dissociative attachment here is e⁻ + Me2O → OCH3⁻ + CH3, at 2.02 eV. It's the lowest in the other methods too."]}, "structures": [{"species": "Me2O", "spin": "singlet", "in_ωB97X-D3(BJ)": {"parts": [{"part": "CH3", "count": 2, "distances_Å": {"C–H": [1.091, 1.099, 1.099]}, "Hirshfeld_charge_e": 0.09}, {"part": "O", "count": 1, "distances_Å": {"C–O": [1.408, 1.408]}, "Hirshfeld_charge_e": -0.19}], "zero_point_energy_eV": 2.185, "atoms_Å": "C 0.000 0.000 0.000; O -1.136 -0.695 -0.455; C -2.316 0.053 -0.280; H 0.137 0.944 -0.547; H 0.867 -0.639 -0.169; H -0.074 0.228 1.073; H -2.488 0.284 0.782; H -3.146 -0.547 -0.654; H -2.276 0.999 -0.838"}}, {"species": "Me2O⁺", "spin": "doublet", "⟨S²⟩_in_ωB97M-V": 0.75, "starts_relaxed": {"by the learned potential": 26, "by DFT": 2}, "in_ωB97X-D3(BJ)": {"parts": [{"part": "CH3", "count": 2, "distances_Å": {"C–H": [1.088, 1.102, 1.103]}, "Hirshfeld_charge_e": 0.44, "Hirshfeld_spin": 0.18}, {"part": "O", "count": 1, "distances_Å": {"C–O": [1.407, 1.407]}, "Hirshfeld_charge_e": 0.12, "Hirshfeld_spin": 0.64}], "zero_point_energy_eV": 2.083, "atoms_Å": "C 0.000 0.000 0.000; O -1.325 -0.196 0.431; C -2.414 0.114 -0.405; H 0.059 0.389 -1.014; H 0.498 -0.974 0.134; H 0.454 0.664 0.755; H -3.046 0.798 0.183; H -2.993 -0.821 -0.485; H -2.104 0.518 -1.367"}}], "run_times": ["ωB97X-D3(BJ) relaxations of a neutral species, with its vibrations, and its single points in four functionals and with spin–orbit coupling, and its ions at that structure, its Hartree–Fock orbitals and its dipole in small fields, in PySCF, 5 runs (1 to 9 atoms): 6 to 223 s each on 4 vCPUs (AMD EPYC).", "CCSD(T) in a quadruple-zeta basis, in PySCF, 14 runs (1 to 9 atoms): 4 to 179 s each on 4 vCPUs (AMD EPYC).", "search over the ions' shapes, conformers and spins, with the learned potential OrbMol-v2, 4 runs (4 to 9 atoms): 24 to 61 s each on 4 vCPUs (AMD EPYC).", "ωB97X-D3(BJ) relaxations of a cation, with its vibrations, and its single points in four functionals and with spin–orbit coupling, in PySCF, 5 runs (1 to 9 atoms): 4 to 198 s each on 4 vCPUs (AMD EPYC).", "ωB97X-D3(BJ) relaxations of an anion, in PySCF (9 atoms): 27 s on 4 vCPUs (AMD EPYC).", "ωB97X-D3(BJ) relaxations of an anion, with its vibrations, and its single points in four functionals and with spin–orbit coupling, in PySCF, 4 runs (1 to 8 atoms): 4 to 311 s each on 4 vCPUs (AMD EPYC).", "search over shapes, conformers and spins, with the learned potential OrbMol-v2 (8 atoms): 12 s on 4 vCPUs (Intel Xeon)."]}